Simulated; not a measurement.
{"formula": "AgCuS", "space_group": "Pnma", "property": "large polarons", "method": {"name": "r²SCAN, by Fröhlich's model and Feynman's solution of it, from the band masses, the Born charges and the vibrations at Γ", "program": "dft", "known_error": "In our tests on six simple semiconductors and halides, the electrons' coupling lay within 20% of the value that follows from measurements in five (listed by Devreese, arXiv:cond-mat/0004497) and was half of it in CuCl (whose measured phonon we took from memory), and holes, edges of d or f bands and compounds of Pb, Bi or Po weren't tested."}, "notes": ["Masses are in electron masses, at the polar phonons' energy from each band edge, and α is the Fröhlich coupling. The model leaves out short-range forces, which can trap a carrier whatever its α.", "Here k is in the reciprocal vectors of the cell that is given.", "The remaining notes are on the crystal's structure and ground state.", "A measured crystal that otherwise matches it is reported with a distortion to a lower symmetry, which the calculated one lacks.", "r²SCAN puts Cu's and Ag's filled d levels too high, so such a compound's gap is typically 0.6 to 1.1 eV too narrow, and can close."], "caution": "Some of these results are doubtful; see the notes after them.", "structure": {"cell": {"a": 8.156, "b": 3.98, "c": 6.577}, "sites": [["Ag", "4c", 0.0127, 0.25, 0.1787], ["Cu", "4c", 0.24, 0.25, 0.8015], ["S", "4c", 0.2268, 0.25, 0.4519]], "relaxed_in": "r²SCAN", "starting_structure": "a measured one from the Crystallography Open Database"}, "values": {"electron_frohlich_coupling": null, "electron_polaron_binding_meV": null, "electron_polaron_mass_m_e": null, "hole_frohlich_coupling": null, "hole_polaron_binding_meV": null, "hole_polaron_mass_m_e": null, "mean_longitudinal_polar_phonon_meV": null}, "ground_state": {"method": "r²SCAN", "program": "dft", "energy_above_hull_meV_per_atom": 17, "magnetic_order": "none"}, "notes_on_the_results": {"notes": ["A polar vibration is so soft that the coupling depends on small errors in the forces. The lowest polar one lies at 31 cm⁻¹, and its kinetic energy is 95% Ag. Adding (2.5 meV)² to the square of each vibration's energy changes the coupling by more than our limit of 8%.", "ε∞ is 10.55 and ε₀ is 16.0, and 1/ε∞ − 1/ε₀, as a mean over directions, is 0.0311. The longitudinal polar modes that screen most lie between 4 and 37 meV. One mean stands for them only roughly. Of all this, only ε∞ counts as a value.", "Electrons, at Γ: the conductivity mass is 1.6, and α uses ⟨√m⟩² = 1.7. Summed over the polar modes, α is 1.51, and with a mean phonon of 12 meV the length √(ħ/2mω) is 13.8 Å. The polaron is bound by 18.3 meV, and its mass is 2.2. Another valley at a point near k = (0, 0.37, 0), 0.10 eV further from the gap, is left out. None of these numbers for the electrons counts as a value, since they rest on that soft vibration.", "Holes, at Γ: the conductivity mass is 0.55, and α uses ⟨√m⟩² = 0.76. Summed over the polar modes, α is 1.05, and with a mean phonon of 11 meV the length √(ħ/2mω) is 21.0 Å. The polaron is bound by 12.1 meV, and its mass is 0.71. With the band's anisotropy, the coupling is taken to add to the polaron's mass as α = 1.39 would in a round band. By direction and band, the masses run from about 0.23 to 3.6 or more, so one mass stands for them only roughly. None of these numbers for the holes counts as a value, since they rest on that soft vibration.", "With so narrow a calculated gap, ε∞ and a light band's mass can be far off, and the polarons' values with them.", "The remaining notes are on the crystal's structure and ground state.", "The crystal's relaxation began in space group Pmc2_1 with 12 atoms in the primitive cell, and ended within 0.03 Å of the higher symmetry of space group Pnma."]}, "run_times": {"this_property": ["r²SCAN DFPT Γ-point phonons, permittivity and Born charges with their ground state (12 atoms, 200 k-points, further k-points of its own for the field's response): 2.1 min on 16 vCPUs (AMD EPYC).", "r²SCAN single point with band energies, 4 runs (12 atoms, 108 k-points): from 11 s (bands at 10 k-points) to 21 s (bands at 56 k-points) on 4 vCPUs (AMD EPYC), summing to 57 s.", "Together these used 37 vCPU-minutes."]}}